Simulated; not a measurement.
{"formula": "Tl3AtBr2", "space_group": "Immm", "property": "effective masses", "method": {"name": "r²SCAN+rVV10 without spin–orbit coupling or phonons, as the bare bands' conductivity masses, averaged over each edge's carriers at 300 K", "program": "The DFT code and BoltzTraP2 26.3.1", "known_error": "Without spin–orbit coupling, masses in compounds of Tl, Pb, Bi, Po or At can be far off, and in our tests on two lead chalcogenides were about four times the measured ones or more."}, "notes": ["A carrier's mass is the harmonic mean over directions.", "The distance to the next band is the least at one k-point, among the states within 0.1 eV of the edge.", "Spin–orbit coupling on its heavy atoms can change the masses markedly.", "Coordinates of k are in the reciprocal axes of the conventional cell.", "The remaining notes are on the crystal's structure and ground state.", "Nearly all the compounds of At from which the hull is built are copies of like elements' compounds, so a missing competing phase is likelier than usual.", "Spin–orbit coupling, left out unless a result names it, is strong in At. In our r²SCAN tests it raised four astatides' formation energies by 0.2 eV per At atom, lowered KAtF₄'s by as much, and narrowed the astatides' gaps by up to 0.9 eV.", "Without spin–orbit coupling, the gap in r²SCAN+rVV10 of a halide of Tl or Pb is typically about 10% too narrow.", "With spin–orbit coupling a gap in r²SCAN+rVV10 is usually too narrow, so it needn't be nearer the real one than the gap without."], "values": {"electron_mass_mₑ": 0.31, "electron_masses_by_direction_mₑ": {"along a": 0.3, "along c": 0.3, "along b": 0.34}, "electron_density_of_states_mass_mₑ": 0.71, "effective_density_of_conduction_states_at_300_K_per_cm3": 1.5e+19, "conduction_bottom_at": "zone-boundary point k = (0, 0.5, 0.5)", "distance_to_the_next_conduction_band_eV": 0.97, "hole_mass_mₑ": 0.38, "hole_masses_by_direction_mₑ": {"along b": 0.18, "along a": 0.85, "along c": 0.87}, "hole_density_of_states_mass_mₑ": 0.73, "effective_density_of_valence_states_at_300_K_per_cm3": 1.6e+19, "valence_top_at": "zone-boundary point k = (0.5, 0.5, 0)", "distance_to_the_next_valence_band_eV": 0.62}, "structure": {"cell": {"a": 4.795, "b": 6.797, "c": 14.227}, "sites": [["Tl", "2a", 0, 0, 0], ["Tl", "4i", 0, 0, 0.3183], ["At", "2d", 0.5, 0, 0.5], ["Br", "4j", 0.5, 0, 0.1618]], "relaxed_in": "r²SCAN+rVV10", "starting_structure": "a guess, made by putting other elements into another crystal's structure, with its cell estimated from like compounds, by learned potentials and a fit to DFT's volumes"}, "ground_state": {"method": "r²SCAN+rVV10", "program": "dft", "energy_above_hull_meV_per_atom": 40, "magnetic_order": "none"}, "notes_on_the_results": {"notes": ["The conduction band comes within 0.02 eV of its bottom at the zone-boundary point k = (0.5, 0.5, 0) too."]}, "run_times": {"this_property": ["r²SCAN+rVV10 single point with band energies (6 atoms, 48 k-points, bands at 48 k-points): 19 s on 4 vCPUs (Intel Xeon).", "r²SCAN+rVV10 single point with band energies, 5 runs (6 atoms, 48 k-points): from 11 s to 21 s (both of those: bands at 320 k-points) on 16 vCPUs, summing to 83 s.", "BoltzTraP2, band interpolation and Boltzmann transport (6 atoms, 2 bands, 718 irreducible k-points): 25 s on 4 vCPUs (AMD EPYC).", "Together these used 25 vCPU-minutes."]}}